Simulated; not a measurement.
{"formula": "YPuBr6", "space_group": "C2", "property": "relaxed structure and formation energy", "method": {"name": "r²SCAN+rVV10", "program": "dft", "known_error": "On compounds of Pa to Cm in our tests, with or without rVV10, it missed over 50 measured formation enthalpies by 0.07 to 0.08 eV per atom and 147 volumes by 2.2% on average."}, "notes": ["The values with spin–orbit coupling rest on a further run, with no atom moved and the spins started along c. All the others leave it out. With Pa to Cm we haven't tested the coupling's effect on the formation energy against measurement, and it can differ much between functionals and between programs.", "The hull is built from a list of measured and predicted phases of these elements, in the same method. Most of those were relaxed by a learned potential and then loosely by DFT, which in a few left the potential's cell as it was.", "In our tests the cohesive energies of 22 transition metals missed by 0.4 eV per atom on average, and a compound carries its elements' errors in proportion.", "In our tests the cohesive energies of Th to Cm missed by up to 1 eV per atom.", "The density takes Pu's mass number as 244.", "A label such as Br1 counts that element's sites, in the structure's order.", "Through its 6 Br, Y shares edges with 3 Pu. Through its 6 Br, Pu shares edges with 3 Y.", "Our list of phases has no other structure of this formula, so none was compared.", "A partly filled 5f shell has several states in r²SCAN, and a calculation can end in one that is up to 0.1 eV per atom above the lowest, with another gap and another ranking of the magnetic orders.", "The moments on plutonium are the spins alone, without the orbital moment, which opposes the spin and is usually as large or larger. The real moments on plutonium, and their order, may be quite different, or they may vanish. With five 5f electrons plutonium's real moment is about 1 μB at most, and with six it is zero, so a larger spin here doesn't mean a larger real moment.", "Plutonium has no stable isotope, so this crystal is radioactive.", "Its gap is called direct or indirect in the zone of the magnetic cell, which is twice as large as the crystal's primitive cell and folds its bands. r²SCAN puts the filled 5f levels of plutonium too high and the empty ones too low, so the real gap may be much wider than r²SCAN's, as it was by 1.5 to 2 eV in our tests of three dioxides.", "With spin–orbit coupling a gap in r²SCAN+rVV10 is usually too narrow, so it needn't be nearer the real one than the gap without.", "r²SCAN+rVV10 can choose the wrong magnetic order, or give one to a crystal that really has none."], "caution": "Some of these results are doubtful; see the notes after them.", "values": {"formation_energy_eV_per_atom": -2.008, "energy_above_hull_meV_per_atom": 25, "cohesive_energy_eV_per_atom": 4.13, "band_gap_eV": 1.07, "gap_is_direct": true, "least_direct_gap_eV": 1.07, "density_g_per_cm3": 4.75, "volume_Å3_per_atom": 35.5, "magnetic_order": "antiferromagnetic", "kind_of_order_is_decided_in_this_method": false, "net_moment_μB_per_formula_unit": 0.0, "formation_energy_with_spin_orbit_eV_per_atom": -1.992, "band_gap_with_spin_orbit_eV": 0.9, "dimensions_of_bonding": 2, "is_polar": true, "nearest_neighbours_Å": {"Y–Br": 2.79, "Pu–Br": 2.87}, "neighbours": {"Y": "6 Br (4 at 2.79 and 2 at 2.80 Å) [YBr₆ octahedron]", "Pu": "6 Br (4 at 2.87 and 2 at 2.88 Å) [PuBr₆ octahedron, angles 84 to 94°]", "Br1": "1 Y at 2.79 Å and 1 Pu at 2.88 Å", "Br2": "1 Y at 2.79 Å and 1 Pu at 2.87 Å", "Br3": "1 Y at 2.80 Å and 1 Pu at 2.87 Å"}, "lowest_mixture_of_other_formulas": [{"formula": "PuBr3", "space_group": "C2/m", "share_of_atoms": 0.5, "formation_energy_eV_per_atom": -1.936, "structure_is_from": "the Materials Project"}, {"formula": "YBr3", "space_group": "C2/m", "share_of_atoms": 0.5, "formation_energy_eV_per_atom": -2.13, "structure_is_from": "the Materials Project"}], "energy_above_that_mixture_meV_per_atom": 25}, "structure": {"cell": {"a": 7.199, "b": 12.517, "c": 6.746, "beta": 110.86}, "sites": [["Y", "2a", 0, 0, 0], ["Pu", "2a", 0, 0.3324, 0], ["Br", "4c", 0.2316, 0.1614, 0.2564], ["Br", "4c", 0.2396, 0.996, 0.753], ["Br", "4c", 0.2504, 0.3413, 0.7509]], "relaxed_in": "r²SCAN+rVV10", "before_relaxation": {"source": "a calculated one from the Open Quantum Materials Database", "space_group": "C2", "cell": {"a": 7.31, "b": 12.677, "c": 7.114, "beta": 110.8}, "sites": [["Y", "2a", 0, 0, 0], ["Pu", "2a", 0, 0.3323, 0], ["Br", "4c", 0.2276, 0.1625, 0.2401], ["Br", "4c", 0.2349, 0.9901, 0.7614], ["Br", "4c", 0.2455, 0.346, 0.7607]]}}, "notes_on_the_results": {"notes": ["DFT reaches this structure both by itself and after a learned potential has taken the relaxation's first steps. No distortion of lower symmetry was looked for, except any that an order of spins or orbitals brings, so the crystal may be unstable against one.", "The strongest bonds, judged by their lengths, form layers, and the shortest contact between those is Br–Br at 3.90 Å.", "The formation energy is relative to hcp Y (ferromagnetic in r²SCAN+rVV10, unlike the real metal; the moments lower that metal by about 40 meV per Y atom), distorted δ-Pu (not its usual form, antiferromagnetic in r²SCAN+rVV10, unlike the real metal) and solid Br₂.", "The magnetic order is undecided, since the lowest states are too close to rank with confidence.", "In its magnetic order, a distortion shifts atoms by up to 0.01 Å, which is averaged out in the structure that is given."]}, "run_times": {"relaxation_and_ground_state": ["The learned potential PET-OMat, first guess at the structure, which DFT may not use (8 atoms): 10 s on 4 vCPUs (Intel Xeon).", "r²SCAN+rVV10 single point, 11 runs (spin-polarised): from 58 s (8 atoms, 3×3×3 k-mesh, light settings) to 2.9 min (8 atoms, 36 k-points) on 4 vCPUs (Intel Xeon), summing to 16 min.", "r²SCAN+rVV10 single point, 3 runs (spin-polarised, light settings): from 53 s to 91 s (both of those: 16 atoms, 18 k-points) on 16 vCPUs, summing to 3.6 min.", "r²SCAN+rVV10 relaxation, 9 runs (spin-polarised): from 46 s (8 atoms, 36 k-points, 2 steps) to 21 min (16 atoms, 24 k-points, 13 steps) on 16 vCPUs (Intel Xeon), summing to 74 min.", "r²SCAN+rVV10 relaxation, with its SCF unconverged (16 atoms, 18 k-points, spin-polarised, 5 steps): 13 min on 16 vCPUs (Intel Xeon).", "r²SCAN+rVV10 single point with band energies, 3 runs (16 atoms, spin-polarised): from 3.2 min (12 k-points, bands at 12 k-points) to 7.0 min (96 k-points, bands at 104 k-points) on 16 vCPUs (Intel Xeon), summing to 15 min.", "r²SCAN+rVV10+SOC single point with band energies, 2 runs (16 atoms, 12 k-points): 8.1 min (bands at 12 k-points) and 37 min (with a search for the band edges over many further k-points) on 16 vCPUs.", "Together these used 41 vCPU-hours."]}}